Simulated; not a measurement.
{"fragment": "HCOOH", "formula": "CH2O2", "covered_by": "(MeCp)*, 3 in the cell, or 1.6 a nm²", "abbreviations": {"MeCp": "methylcyclopentadienyl, C6H7"}, "face": "Ir(211)", "about": "Part of a network of reactions for the thermal atomic layer deposition of Ir on itself. The slab was cut from the crystal at rev-vdW-DF2's lattice (a = 3.859 Å), and is 8.5 Å thick, with its lowest 50% of atoms held. It has (111) terraces three atoms wide, between (100) steps. In rev-vdW-DF2's tests of this slab with Cl, CO and an adatom, a finer k-mesh than the energies' moved an energy of adsorption by up to 0.008 eV (0.4%), a wider cell (where the site was the same) by 0.009 eV (0.5%), and more held layers by 0.02 eV (1.2%), where the percentages are of those energies' mean size.", "method": "Plane-wave PAW DFT in our DFT code. rev-vdW-DF2 made the structures and vibrations, from starts that learned potentials proposed, and r²SCAN+rVV10, optB88-vdW and RPBE are single points on those structures. optB88-vdW is close kin to rev-vdW-DF2, so their agreement shows little. RPBE has no dispersion, so it binds large fragments too weakly, to the slab and to each other. A star marks what is adsorbed. Energies are electronic, with no zero-point energy unless they say so. PET-MAD ran with D3 dispersion. The slab is Ir120, with its lowest 60 atoms held, in a cell of 1.82 nm² by 25 Å, with a dipole correction. Its k-mesh is 2×2 shifted for structures and 2×2 shifted for energies, which are extrapolated from a Gaussian smearing of 0.2 eV. Each energy had a search for lower electronic states. rev-vdW-DF2's also tested for a magnet, and the other methods have spin only where it found one. In a bond or a structure the slab's atoms are marked (s) and the layer's (l), and z is from the slab's highest atom under the layer alone. Atoms count as bonded within 1.22 times the sum of their covalent radii plus 0.1 Å, and hollows of different stacking aren't told apart. Wavenumbers are with the slab held still, so by the reduced mass the stretch of a bond to one of its atoms is too low, by up to about half where that atom is much the lighter. The layer is held still too, so the stretch of a heavy atom's bond to one of its light atoms can be several times too low. The layer's copies are spectators, and whatever the equation names is added to them. Every structure has that same count, which stay whole on the slab but are arranged anew, and its energy is taken against the layer alone, as its own search arranged it, which needn't be the lowest way. What is added can squeeze the spectators into the rest of a small cell, which can cost more than on a wide face at this coverage. Only a metal atom that is added, bare or in a complex, may bond to spectators, and not if one of its ligands is their like. Any other bond to one counts as another species, and so as another step. Whether such a layer would form, or last at a process's temperature, isn't tested here.", "the_layer_alone_in_rev-vdW-DF2": {"copies_by_their_bonds": {"C to 1 Ir (×5)": 2, "C to 1 Ir (×4)": 1}}, "known_errors": ["Against 9 binding energies of H, O and small molecules on Ru, Rh and Ir, derived from measurements, the mean absolute error was 0.33 eV (29% of the mean size) in rev-vdW-DF2, 0.49 (43%) in r²SCAN+rVV10, 0.33 (29%) in optB88-vdW and 0.29 (25%) in RPBE. In rev-vdW-DF2, all of them were too strong. RPBE's error is mostly that of NH₃ and two alkanes, which it binds too weakly or not at all. In rev-vdW-DF2, 7 differences between them of over 0.2 eV (0.61 on average) were 25% off, and 100% had the right sign. So rev-vdW-DF2 missed our pass mark (0.2 eV and 25%, with differences under 50% off and 85% right in sign). Trends between faces are barely tested. No measured case had a halogen, a precursor or a large ligand, or was on Mo or a compound.", "That check is of clean faces. Among spectators only two values were checked, water's binding among O on Ru and CO's barrier to burning among O on Rh (with 0.44 of a layer, against the measured 0.5), and the mean absolute error was 0.18 eV (20% of the mean size) in rev-vdW-DF2, 0.33 (37%) in r²SCAN+rVV10, 0.18 (21%) in optB88-vdW and 0.27 (30%) in RPBE. These are too few for a pass.", "A lower arrangement may exist. A fragment that is no step's reactant has seldom had such a start.", "Of 161 random states and tops on covered faces, a search twice as long from another seed found one lower by over 0.1 eV for 29 (18%), by 1.12 eV at most, and only a higher one for 25. It found one for 1 of the 2 that had none.", "In 14 random cases with no spin in the narrower cells, VASP's r²SCAN+rVV10 gave the saddles' heights over their two ends within 0.008 eV of this program's on average (1.0% of their mean size), and 0.04 eV at worst."], "search": "The learned potential PET-MAD relaxed 66 starts, and then 32 changes to the lowest. Some were set aside, as it broke up (4 starts). Another learned potential relaxed the lowest again. DFT relaxed 4 of the proposed structures.", "reaction": "HCOOH(g) → HCOOH*", "its_energy_eV": {"covered": {"rev-vdW-DF2": -1.08, "r²SCAN+rVV10": -1.32, "optB88-vdW": -1.11, "RPBE": -0.32, "range": "1.00 eV, 104% of their mean size (0.24 eV without RPBE)", "signs": "agree"}, "clean": {"rev-vdW-DF2": -1.11, "r²SCAN+rVV10": -1.35, "optB88-vdW": -1.12, "RPBE": -0.47}}, "rise_from_the_clean_face_eV": {"rev-vdW-DF2": 0.03, "r²SCAN+rVV10": 0.03, "optB88-vdW": 0.01, "RPBE": 0.15, "range": "0.14 eV, of values near zero (0.02 eV without RPBE)", "signs": "too near zero to tell"}, "in_rev-vdW-DF2": {"bonded": "O to 1 Ir", "bonded_on_the_clean_face": "O to 1 Ir", "bonds_to_the_slab_Å": {"O1–Ir(s)": [2.15]}, "own_bonds_Å": {"O1–C2": 1.24, "C2–H3": 1.1, "C2–O4": 1.3, "O4–H5": 1.03}, "bader_charge_e": -0.03, "bader_charges_e": {"O1": -1.1, "C2": 1.55, "H3": 0.09, "O4": -1.12, "H5": 0.55}, "work_function_eV": {"the_layer_alone": 4.12, "with_it": 3.89}, "wavenumbers_cm-1": "41 67 111 164 283 303 667 767 957 1137 1292 1340 1576 2626 3014", "to_the_nearest_spectators_Å": ["O1–H(l) 2.65", "O4–H(l) 2.75", "O4–H(l) 5.37"], "structure_Å": "O1 0.00 0.00 2.08; C2 1.10 0.19 2.63; H3 1.16 0.23 3.73; O4 2.25 0.35 2.04; H5 2.15 0.32 1.01; Ir(s) -0.17 -0.05 -0.06; H(l) -1.28 -2.31 2.12; H(l) 4.92 0.97 2.33; H(l) 3.90 5.46 2.11"}, "notes": ["Some of the clean face's values are from a cell of another width."], "run_times": ["a search for a fragment's layers with the learned potential PET-MAD (224 atoms): 5,634 s on 16 vCPUs (AMD EPYC).", "anneals by molecular dynamics, and relaxations with a learned potential, and not DFT (159 atoms): 67 s on one shared H100.", "relaxations with a learned potential, and not DFT, 2 runs (159 to 164 atoms): 1 to 3 s each on one shared H100.", "rev-vdW-DF2 relaxation of a slab in our DFT code, 8 runs (159 to 164 atoms): 487 to 1,127 s each on 16 vCPUs (AMD EPYC, Intel Xeon).", "rev-vdW-DF2 single point on a slab in our DFT code, with a search for lower electronic states, 4 runs (159 to 164 atoms): 77 to 511 s each on 16 vCPUs (AMD EPYC).", "a search for a fragment's poses with the learned potential PET-MAD (125 atoms): 1,403 s on 16 vCPUs (Intel Xeon).", "a search for a fragment's poses among spectators with the learned potential PET-MAD (164 atoms): 547 s on 16 vCPUs (AMD EPYC).", "r²SCAN+rVV10 single point on a slab in our DFT code, with a search for lower electronic states, 2 runs (159 to 164 atoms): 339 to 706 s each on 16 vCPUs (AMD EPYC, Intel Xeon).", "optB88-vdW single point on a slab in our DFT code, with a search for lower electronic states, 2 runs (159 to 164 atoms): 106 to 210 s each on 16 vCPUs (AMD EPYC, Intel Xeon).", "RPBE single point on a slab in our DFT code, with a search for lower electronic states, 2 runs (159 to 164 atoms): 82 to 239 s each on 16 vCPUs (AMD EPYC, Intel Xeon).", "rev-vdW-DF2 force constants of an adsorbate by finite differences in our DFT code (164 atoms): 1,389 s on 16 vCPUs (AMD EPYC)."]}